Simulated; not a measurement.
{"property": "core-level binding energies and their shifts (XPS)", "surface": "bare TiN(100)", "species": "What this step leaves on the surface.", "step": "Dissociative adsorption, on bare TiN(100): Zr(NEtMe)₄ dissociates at its bond to NEtMe", "equation": "Zr(NEtMe)₄ → Zr(NEtMe)₃* + NEtMe*", "notation": "A star marks what is bound to the surface. NEtMe is ethylmethylamido.", "molecules": ["Zr(NEtMe)₄, tetrakis(ethylmethylamido)zirconium (TEMAZ)"], "structure_from": "r²SCAN+rVV10 in our DFT code relaxed it, after a search with a learned potential. In that functional the step's energy is -2.78 eV, where a negative one is downhill. That doesn't show that the step occurs, and the product may have lower forms.", "series": ["Core levels after a step on several surfaces: Zr(NEtMe)₄ dissociates at its bond to NEtMe, changing the surface", "Core levels after a step on bare TiN(100): M(NEtMe)₄ dissociates at its bond to NEtMe, changing the central atom M", "Core levels after a step on bare TiN(100): ZrL₄ dissociates at its bond to L, changing the ligand L"], "slab": "The slab was cut from the bulk crystal, with 4 atomic layers. The lowest 2 are held at the bulk's places. Here its cell has 52 Ti, 56 N, Zr, 12 C and 32 H in all, on 1.16 nm², which makes 0.86 of the added species per nm².", "definition": "A binding energy is the energy that takes one electron out of that atom's core shell, with the other electrons relaxed and the nuclei held, as in the main line of an X-ray photoelectron spectrum (XPS). It counts from the Fermi level. For a shift from a gas, the clean face's work function is added. A shift is this line less the other, so that a positive one is a higher binding energy. Its initial-state part is the change in the depth of the shell's Kohn–Sham level without a hole, and its final-state part is the rest, which is negative where the hole is better screened. Satellites, multiplets and vibrations are left out.", "method": "Plane-wave PAW DFT in VASP 6.6.1, in r²SCAN, RPBE and PBEsol, all on that one structure, with a cutoff of 450 eV, real-space projectors, Gaussian smearing of 0.15 eV, a Γ-centred 3×3 mesh, and the Coulomb kernel cut off across the vacuum. The PAW files are Ti_sv, N_GW, Zr_sv, C and H. Each energy is the difference of two self-consistent total energies, with and without the hole (ΔSCF). The hole is spherical and has no spin, and the rest of the core is frozen. The runs have no spin. The electron goes to the Fermi level. Our own classical correction, for a charge and its mirror image with the calculated dipole, takes out the repulsion of the hole's periodic images. Charges are Bader's, from critic2, and count the hole's own. They're only a rough guide to a shift, since a hole makes its atom's basin swell, and the border between two atoms of one element moves easily. So a species' gain of Bader electrons overstates what the hole draws from the slab, most of all where its atom is bonded to the surface. A bond here is a distance within about 0.4 Å of the sum of two covalent radii.", "scale": "The calculation gives only differences, so each functional is made to match one measured line of each element, which no shift depends on: Zr 3d5/2 at 178.8 eV from the Fermi level in zirconium (as given by the X-Ray Data Booklet); N 1s at 405.52 eV in NH3 gas (as given by Jana and Herbert, 2023); C 1s at 290.84 eV in CH4 gas (as given by Wang and Chong, 2025); Ti 2p3/2 at 453.8 eV from the Fermi level in titanium (as given by the X-Ray Data Booklet).", "known_errors": "Our lab check was on faces of metals, clean and with atoms or small molecules. r²SCAN missed 19 measured shifts of the substrate's own top atoms by 0.07 eV on average, or 20% of their mean size (RPBE by 0.06 eV and PBEsol by 0.06 eV), and by 0.1 at most, and had the right sign in 15 of the 15 of 0.2 eV or more. It missed 34 binding energies by 0.20 eV on average, or 0.05% (RPBE by 0.26 eV and PBEsol by 0.27 eV), and by 0.7 at most. In a change of those from one species or surface to another it missed by 0.29 eV, or 23% of the changes' mean size. That met our own marks. It had no case like this one, with such a species on this sort of substrate, so these values' errors may be larger. A transition metal's own line in a compound is less sure: r²SCAN missed 6 measured shifts of Ti, Cr, Fe and Co between gases by 0.45 eV on average, or 18% (HSE06 by 0.30 eV). The scale of Zr and Ti is set in a metallic crystal, and carries over to other materials less well. On such scales r²SCAN's binding energies of gases were off from measurements by -0.1 to +0.1 eV for Sn, -1.2 to -0.3 eV for Ti, -1.1 to -0.3 eV for Cr, +0.3 to +0.4 eV for Fe and +0.2 to +0.9 eV for Co (at most 0.3%), and no other element was tested. A distance between such a line and another element's has that error too, and shifts between like compounds should be surer. On the molecules by which we chose the PAW files, r²SCAN's shifts differed on average from those of all-electron PySCF, whose whole core relaxes, by 0.05 eV for Zr (2%; 4 molecules; 0.05 eV in the final-state part alone), 0.04 eV for N (1%; 8 molecules; 0.02 eV in the final-state part alone), 0.05 eV for C (1%; 10 molecules; 0.03 eV in the final-state part alone) and 0.09 eV for Ti (3%; 3 molecules; 0.10 eV in the final-state part alone). In tests on Al, Cu or Ru, a line moved by 0.02 eV on average and 0.07 at most with the holes twice as far apart, at the same coverage (6 holes, in PBEsol); by 0.01 eV on average and 0.02 at most with a finer k-mesh (6 holes, in PBEsol); by 0.04 eV on average and 0.14 at most with a cutoff of 600 eV and exact projectors (6 holes, in r²SCAN). At the top of a tall species the holes' distance moved one by 0.11 eV. No thicker slab of a metal was tested. No shift of a surface species from a free molecule was checked against measurements, and such a one also has the error of the face's vacuum level. The lines are for this coverage, and include the field of the species in the other cells. In three PBEsol tests outside metals, a quarter of the coverage moved a line by 0.14 to 0.37 eV, or 14 to 27% of the species' change to the vacuum level. A line also depends on its structure: bonds 0.02 Å shorter moved one molecule's Hf 4f by 0.22 eV.", "not_calculated": "The lines of 2 further sorts of atom in or beside the species.", "substrate": {"about": "Its own lines are of a hole in a supercell of 128 atoms of the bulk crystal, at the slab's calculated lattice. The scales' crystals have lattices of their own, so even a pure metal's line can differ a little from the one that sets its scale.", "binding_energy_eV": {"Ti 2p3/2": {"r²SCAN": 454.73, "RPBE": 454.75, "PBEsol": 454.76}, "N 1s": {"r²SCAN": 397.22, "RPBE": 397.22, "PBEsol": 397.43}}, "clean_face's_work_function_eV": {"r²SCAN": 2.71, "RPBE": 2.63, "PBEsol": 2.91}, "work_function_with_the_species_in_r²SCAN_eV": 2.18}, "lines": [{"line": "Zr 3d5/2", "atom": "Zr1", "which_is": "Zr in C9H24N3Zr, bonded to 3 N, and to N of the surface", "atoms_like_it_with_itself": 1, "bond_lengths_ang": {"N": [2.06, 2.16, 2.16], "surface N": [2.12]}, "height_over_the_clean_face's_outermost_heavy_atom_ang": 2.2, "binding_energy_eV": {"r²SCAN": 180.15, "RPBE": 180.04, "PBEsol": 179.97}, "shifts": [{"from": "free Zr(NEtMe)4's Zr bonded to 4 N", "eV": {"r²SCAN": -2.29, "RPBE": -2.29, "PBEsol": -1.99}, "initial-state_part_in_r²SCAN_eV": 0.57, "final-state_part_in_r²SCAN_eV": -2.86}], "in_r²SCAN": {"bader_charge_without_and_with_the_hole_e": [2.1, 1.75], "species'_gain_of_bader_electrons_with_the_hole": 1.18, "correction_for_the_hole's_images_already_included_eV": 0.0}}, {"line": "N 1s", "atom": "N2", "which_is": "N in C3H8N, bonded to 2 C, and to Ti of the surface", "atoms_like_it_with_itself": 1, "bond_lengths_ang": {"C": [1.44, 1.44], "surface Ti": [1.98]}, "height_over_the_clean_face's_outermost_heavy_atom_ang": 2.1, "doubt": "With a hole in every cell the work function is under 2 eV, so the species probably draws too many electrons. In one such test, putting the holes twice as far apart cut those by 30%, and the line by 0.11 eV.", "binding_energy_eV": {"r²SCAN": 397.92, "RPBE": 397.86, "PBEsol": 397.98}, "shifts": [{"from": "the substrate's own line", "eV": {"r²SCAN": 0.71, "RPBE": 0.65, "PBEsol": 0.55}, "initial-state_part_in_r²SCAN_eV": -0.27, "final-state_part_in_r²SCAN_eV": 0.98}, {"from": "free Zr(NEtMe)4's N bonded to 2 C and Zr", "eV": {"r²SCAN": -2.02, "RPBE": -2.1, "PBEsol": -1.95}, "initial-state_part_in_r²SCAN_eV": -0.09, "final-state_part_in_r²SCAN_eV": -1.93}], "in_r²SCAN": {"bader_charge_without_and_with_the_hole_e": [-1.24, -1.19], "species'_gain_of_bader_electrons_with_the_hole": 0.61, "correction_for_the_hole's_images_already_included_eV": -0.02}}, {"line": "C 1s", "atom": "C3", "which_is": "C in C9H24N3Zr, bonded to 2 H, N and C", "atoms_like_it_with_itself": 2, "bond_lengths_ang": {"H": [1.1, 1.1], "N": [1.45], "C": [1.53]}, "height_over_the_clean_face's_outermost_heavy_atom_ang": 3.4, "doubt": "With a hole in every cell the work function is under 2 eV, so the species probably draws too many electrons. In one such test, putting the holes twice as far apart cut those by 30%, and the line by 0.11 eV.", "binding_energy_eV": {"r²SCAN": 286.62, "RPBE": 286.52, "PBEsol": 286.45}, "shifts": [{"from": "free Zr(NEtMe)4's C bonded to 2 H, N and C", "eV": {"r²SCAN": -1.45, "RPBE": -1.55, "PBEsol": -1.44}, "initial-state_part_in_r²SCAN_eV": 0.32, "final-state_part_in_r²SCAN_eV": -1.77}], "in_r²SCAN": {"bader_charge_without_and_with_the_hole_e": [0.42, -0.74], "species'_gain_of_bader_electrons_with_the_hole": 0.67, "range_of_the_like_atoms'_initial-state_shifts_from_this_one_eV": [0.0, 0.23], "correction_for_the_hole's_images_already_included_eV": -0.04}}, {"line": "C 1s", "atom": "C4", "which_is": "C in C9H24N3Zr, bonded to 2 H, N and C", "atoms_like_it_with_itself": 1, "bond_lengths_ang": {"H": [1.1, 1.11], "N": [1.47], "C": [1.52]}, "height_over_the_clean_face's_outermost_heavy_atom_ang": 2.9, "doubt": "With a hole in every cell the work function is under 2 eV, so the species probably draws too many electrons. In one such test, putting the holes twice as far apart cut those by 30%, and the line by 0.11 eV.", "binding_energy_eV": {"r²SCAN": 286.88, "RPBE": 286.77, "PBEsol": 286.69}, "shifts": [{"from": "free Zr(NEtMe)4's C bonded to 2 H, N and C", "eV": {"r²SCAN": -1.19, "RPBE": -1.3, "PBEsol": -1.2}, "initial-state_part_in_r²SCAN_eV": 0.91, "final-state_part_in_r²SCAN_eV": -2.1}], "in_r²SCAN": {"bader_charge_without_and_with_the_hole_e": [0.34, -0.75], "species'_gain_of_bader_electrons_with_the_hole": 0.69, "correction_for_the_hole's_images_already_included_eV": -0.02}}, {"line": "N 1s", "atom": "N5", "which_is": "N in C9H24N3Zr, bonded to 2 C and Zr, and to Ti of the surface", "atoms_like_it_with_itself": 2, "bond_lengths_ang": {"C": [1.46, 1.47], "Zr": [2.16], "surface Ti": [2.34]}, "height_over_the_clean_face's_outermost_heavy_atom_ang": 2.3, "doubt": "With a hole in every cell the work function is under 2 eV, so the species probably draws too many electrons. In one such test, putting the holes twice as far apart cut those by 30%, and the line by 0.11 eV.", "binding_energy_eV": {"r²SCAN": 399.08, "RPBE": 399.01, "PBEsol": 399.12}, "shifts": [{"from": "the substrate's own line", "eV": {"r²SCAN": 1.86, "RPBE": 1.8, "PBEsol": 1.69}, "initial-state_part_in_r²SCAN_eV": 0.82, "final-state_part_in_r²SCAN_eV": 1.04}, {"from": "free Zr(NEtMe)4's N bonded to 2 C and Zr", "eV": {"r²SCAN": -0.86, "RPBE": -0.95, "PBEsol": -0.8}, "initial-state_part_in_r²SCAN_eV": 1.0, "final-state_part_in_r²SCAN_eV": -1.86}], "in_r²SCAN": {"bader_charge_without_and_with_the_hole_e": [-1.28, -1.22], "species'_gain_of_bader_electrons_with_the_hole": 0.67, "range_of_the_like_atoms'_initial-state_shifts_from_this_one_eV": [0.0, 0.06], "correction_for_the_hole's_images_already_included_eV": -0.01}}, {"line": "N 1s", "atom": "N6", "which_is": "N in C9H24N3Zr, bonded to 2 C and Zr", "atoms_like_it_with_itself": 1, "bond_lengths_ang": {"C": [1.45, 1.45], "Zr": [2.06]}, "height_over_the_clean_face's_outermost_heavy_atom_ang": 3.5, "doubt": "With a hole in every cell the work function is under 2 eV, so the species probably draws too many electrons. In one such test, putting the holes twice as far apart cut those by 30%, and the line by 0.11 eV.", "binding_energy_eV": {"r²SCAN": 398.85, "RPBE": 398.78, "PBEsol": 398.87}, "shifts": [{"from": "the substrate's own line", "eV": {"r²SCAN": 1.63, "RPBE": 1.56, "PBEsol": 1.44}, "initial-state_part_in_r²SCAN_eV": 0.45, "final-state_part_in_r²SCAN_eV": 1.18}, {"from": "free Zr(NEtMe)4's N bonded to 2 C and Zr", "eV": {"r²SCAN": -1.09, "RPBE": -1.18, "PBEsol": -1.05}, "initial-state_part_in_r²SCAN_eV": 0.62, "final-state_part_in_r²SCAN_eV": -1.71}], "in_r²SCAN": {"bader_charge_without_and_with_the_hole_e": [-1.3, -1.2], "species'_gain_of_bader_electrons_with_the_hole": 0.75, "correction_for_the_hole's_images_already_included_eV": -0.04}}, {"line": "C 1s", "atom": "C7", "which_is": "C in C9H24N3Zr, bonded to 3 H and N", "atoms_like_it_with_itself": 3, "bond_lengths_ang": {"H": [1.09, 1.1, 1.1], "N": [1.46]}, "height_over_the_clean_face's_outermost_heavy_atom_ang": 2.8, "doubt": "With a hole in every cell the work function is under 2 eV, so the species probably draws too many electrons. In one such test, putting the holes twice as far apart cut those by 30%, and the line by 0.11 eV.", "binding_energy_eV": {"r²SCAN": 286.71, "RPBE": 286.59, "PBEsol": 286.49}, "shifts": [{"from": "free Zr(NEtMe)4's C bonded to 3 H and N (the mean of 4 such atoms, at 290.77 eV in r²SCAN, which lie from 290.72 to 290.89)", "eV": {"r²SCAN": -1.36, "RPBE": -1.47, "PBEsol": -1.35}, "initial-state_part_in_r²SCAN_eV": 0.5, "final-state_part_in_r²SCAN_eV": -1.86}], "in_r²SCAN": {"bader_charge_without_and_with_the_hole_e": [0.37, -0.77], "species'_gain_of_bader_electrons_with_the_hole": 0.66, "range_of_the_like_atoms'_initial-state_shifts_from_this_one_eV": [-0.07, 0.34], "correction_for_the_hole's_images_already_included_eV": -0.02}}, {"line": "C 1s", "atom": "C8", "which_is": "C in C3H8N, bonded to 3 H and C", "atoms_like_it_with_itself": 1, "bond_lengths_ang": {"H": [1.09, 1.09, 1.09], "C": [1.53]}, "height_over_the_clean_face's_outermost_heavy_atom_ang": 3.5, "doubt": "With a hole in every cell the work function is under 2 eV, so the species probably draws too many electrons. In one such test, putting the holes twice as far apart cut those by 30%, and the line by 0.11 eV.", "binding_energy_eV": {"r²SCAN": 285.9, "RPBE": 285.8, "PBEsol": 285.72}, "shifts": [{"from": "free Zr(NEtMe)4's C bonded to 3 H and C", "eV": {"r²SCAN": -1.48, "RPBE": -1.62, "PBEsol": -1.47}, "initial-state_part_in_r²SCAN_eV": 0.28, "final-state_part_in_r²SCAN_eV": -1.76}], "in_r²SCAN": {"bader_charge_without_and_with_the_hole_e": [0.04, -1.1], "species'_gain_of_bader_electrons_with_the_hole": 0.68, "correction_for_the_hole's_images_already_included_eV": -0.02}}, {"line": "C 1s", "atom": "C9", "which_is": "C in C3H8N, bonded to 2 H, N and C", "atoms_like_it_with_itself": 1, "bond_lengths_ang": {"H": [1.1, 1.1], "N": [1.44], "C": [1.53]}, "height_over_the_clean_face's_outermost_heavy_atom_ang": 2.8, "doubt": "With a hole in every cell the work function is under 2 eV, so the species probably draws too many electrons. In one such test, putting the holes twice as far apart cut those by 30%, and the line by 0.11 eV.", "binding_energy_eV": {"r²SCAN": 286.42, "RPBE": 286.32, "PBEsol": 286.26}, "shifts": [{"from": "free Zr(NEtMe)4's C bonded to 2 H, N and C", "eV": {"r²SCAN": -1.65, "RPBE": -1.75, "PBEsol": -1.63}, "initial-state_part_in_r²SCAN_eV": 0.26, "final-state_part_in_r²SCAN_eV": -1.91}], "in_r²SCAN": {"bader_charge_without_and_with_the_hole_e": [0.45, -0.7], "species'_gain_of_bader_electrons_with_the_hole": 0.61, "correction_for_the_hole's_images_already_included_eV": -0.02}}, {"line": "Ti 2p3/2", "atom": "Ti10", "which_is": "surface Ti bonded to 5 N, and to N of the species", "atoms_like_it_with_itself": 2, "bond_lengths_ang": {"N": [2.05, 2.1, 2.11, 2.16, 2.2], "species N": [2.34]}, "height_over_the_clean_face's_outermost_heavy_atom_ang": -0.1, "binding_energy_eV": {"r²SCAN": 454.68, "RPBE": 454.69, "PBEsol": 454.69}, "shifts": [{"from": "the substrate's own line", "eV": {"r²SCAN": -0.05, "RPBE": -0.07, "PBEsol": -0.07}, "initial-state_part_in_r²SCAN_eV": -0.05, "final-state_part_in_r²SCAN_eV": 0.0}], "in_r²SCAN": {"bader_charge_without_and_with_the_hole_e": [1.79, 1.42], "range_of_the_like_atoms'_initial-state_shifts_from_this_one_eV": [0.0, 0.12], "correction_for_the_hole's_images_already_included_eV": 0.0}}, {"line": "Ti 2p3/2", "atom": "Ti11", "which_is": "surface Ti bonded to 5 N, and to N of the species", "atoms_like_it_with_itself": 1, "bond_lengths_ang": {"N": [2.11, 2.13, 2.14, 2.15, 2.3], "species N": [1.98]}, "height_over_the_clean_face's_outermost_heavy_atom_ang": 0.2, "binding_energy_eV": {"r²SCAN": 455.25, "RPBE": 455.19, "PBEsol": 455.17}, "shifts": [{"from": "the substrate's own line", "eV": {"r²SCAN": 0.52, "RPBE": 0.43, "PBEsol": 0.41}, "initial-state_part_in_r²SCAN_eV": 0.5, "final-state_part_in_r²SCAN_eV": 0.02}], "in_r²SCAN": {"bader_charge_without_and_with_the_hole_e": [1.96, 1.59], "correction_for_the_hole's_images_already_included_eV": 0.0}}, {"line": "N 1s", "atom": "N12", "which_is": "surface N bonded to 5 Ti, and to Zr of the species", "atoms_like_it_with_itself": 1, "bond_lengths_ang": {"Ti": [2.12, 2.2, 2.21, 2.21, 2.22], "species Zr": [2.12]}, "height_over_the_clean_face's_outermost_heavy_atom_ang": 0.1, "binding_energy_eV": {"r²SCAN": 397.47, "RPBE": 397.45, "PBEsol": 397.64}, "shifts": [{"from": "the substrate's own line", "eV": {"r²SCAN": 0.25, "RPBE": 0.23, "PBEsol": 0.2}, "initial-state_part_in_r²SCAN_eV": 0.24, "final-state_part_in_r²SCAN_eV": 0.01}], "in_r²SCAN": {"bader_charge_without_and_with_the_hole_e": [-1.91, -1.58], "correction_for_the_hole's_images_already_included_eV": 0.0}}], "agreement_of_the_functionals": {"shifts_whose_sign_they_agree_on": 14, "shifts_whose_sign_they_disagree_on": 0, "other_shifts_within_0.1_eV_of_zero_in_one_or_more": 1, "their_mean_span": "0.14 eV, or 11% of the shifts' mean size"}, "clean_face's_top_atoms'_binding_energies_in_r²SCAN_eV": ["N bonded to 5 Ti, 0.0 Å deep: 396.83", "Ti bonded to 5 N, 0.2 Å deep: 454.80", "N bonded to 6 Ti, 2.2 Å deep: 397.44", "Ti bonded to 6 N, 2.2 Å deep: 454.55"], "structure": {"about": "In Å, with z along the outward normal. The atoms with lines are numbered, and the rest of the species and the slab's nearest atoms follow.", "cell_ang": [[10.77, 0.0, 0.0], [0.0, 10.77, 0.0], [0.0, 0.0, 22.0]], "atoms": ["Zr1 0.00 0.00 0.00", "N2 3.19 -4.16 -0.08", "C3 3.02 -0.70 1.21", "C4 -1.82 -2.16 0.71", "N5 -0.17 2.16 0.06", "N6 1.59 -0.44 1.24", "C7 -3.26 -0.23 0.62", "C8 5.25 -3.93 1.30", "C9 4.24 -4.86 0.64", "Ti10 -0.17 1.91 -2.26", "Ti11 3.16 -4.00 -2.04", "N12 0.23 -0.25 -2.09", "C 1.06 3.18 2.03", "C 0.97 2.96 0.53", "C -1.42 2.75 0.54", "H 0.24 3.79 2.42", "H 1.06 2.22 2.56", "H 1.99 3.69 2.27", "H 1.89 2.49 0.17", "H 0.91 3.96 0.05", "H -2.27 2.29 0.05", "H -1.55 2.66 1.63", "H -1.43 3.83 0.30", "C 2.07 -3.85 0.77", "H 4.77 -3.29 2.05", "H 5.70 -3.29 0.54", "H 6.05 -4.50 1.79", "H 4.77 -5.53 -0.05", "H 3.80 -5.53 1.40", "H 1.37 -4.70 0.88", "H 1.49 -3.01 0.36", "H 2.38 -3.55 1.78", "C 3.86 0.54 1.48", "C 1.04 -0.48 2.59", "H 3.57 1.03 2.42", "H 3.75 1.26 0.67", "H 4.92 0.28 1.55", "H 3.27 -1.13 0.23", "H 3.27 -1.48 1.95", "H 0.00 -0.13 2.60", "H 1.58 0.18 3.29", "H 1.04 -1.50 3.01", "C -2.11 -2.35 2.19", "N -2.00 -0.81 0.17", "H -1.80 -3.35 2.49", "H -3.17 -2.26 2.40", "H -1.57 -1.63 2.81", "H -2.43 -2.88 0.14", "H -0.78 -2.49 0.49", "H -3.26 -0.02 1.70", "H -4.10 -0.91 0.40", "H -3.45 0.71 0.11", "N -0.60 3.92 -2.26", "N -0.18 1.81 -4.36", "N 1.91 2.23 -2.25", "N 5.22 -3.59 -2.25", "Ti 0.21 -0.25 -4.21", "N 2.73 -1.93 -2.24", "N 3.56 -6.09 -2.28", "N 1.06 -4.41 -2.24", "N -2.27 1.39 -2.22", "Ti 2.38 0.15 -2.35", "Ti -1.92 -0.73 -2.25", "Ti 0.67 -2.41 -2.35", "N 3.13 -4.00 -4.35", "Ti 5.62 -5.66 -2.38", "Ti 1.50 4.31 -2.39", "N -1.42 -2.77 -2.24", "N -3.93 -1.12 -2.24", "Ti -4.34 0.98 -2.38", "Ti -2.69 3.47 -2.38", "Ti -3.49 -3.20 -2.39", "Ti -0.59 3.85 -4.38", "Ti 1.87 2.21 -4.38", "Ti -2.23 1.37 -4.35", "Ti 4.80 -1.53 -2.38"]}, "run_times": ["the ground state of a slab in VASP, in PBEsol and then RPBE and then r²SCAN (153 atoms): 4,011 s on 16 vCPUs (AMD EPYC).", "a core hole of a slab in VASP, in PBEsol and then RPBE and then r²SCAN, 12 runs (153 atoms): 3,517 to 7,141 s each on 16 vCPUs (AMD EPYC, Intel Xeon)."]}